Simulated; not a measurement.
{"formula": "NbIBrCl2", "space_group": "Immm", "property": "relaxed structure and formation energy", "method": {"name": "r²SCAN+rVV10", "program": "dft", "known_error": "On crystals of molecules or chains in our tests, it missed measured formation enthalpies by 0.07 eV per atom and volumes by 3% on average. Its competing phases and elements may have used any of our builds. Put on one zero, their energies agreed within 0.13 meV per atom in nine of ten, but about one magnetic run in fifty ended in another state."}, "notes": ["A learned potential took the relaxation's first steps, and DFT finished it. No distortion of lower symmetry was looked for, except any that an order of spins or orbitals brings, so the crystal may be unstable against one.", "The values with spin–orbit coupling rest on a further run, with no atom moved. All the others leave it out.", "The hull is built from a list of measured and predicted phases of these elements, in the same method. Most of those were relaxed by a learned potential and then loosely by DFT, which in a few left the potential's cell as it was.", "In our tests the cohesive energies of 22 transition metals missed by 0.4 eV per atom on average, and a compound carries its elements' errors in proportion.", "The formation energy is relative to bcc Nb, solid I₂, solid Br₂ and Cl₂ molecules.", "Our list of phases has no other structure of this formula, so none was compared.", "The gap of a halide in r²SCAN+rVV10 is typically 25 to 35% too narrow, by our tests."], "structure": {"cell": {"a": 7.266, "b": 8.121, "c": 9.734}, "sites": [["Nb", "4e", 0.2181, 0, 0], ["I", "4i", 0, 0, 0.231], ["Br", "4j", 0.5, 0, 0.1816], ["Cl", "8n", 0.2369, 0.2852, 0]], "relaxed_in": "r²SCAN+rVV10", "before_relaxation": {"source": "a calculated one from the Open Quantum Materials Database", "space_group": "Immm", "cell": {"a": 7.313, "b": 8.514, "c": 10.197}, "sites": [["Nb", "4e", 0.218, 0, 0], ["I", "4i", 0, 0, 0.2215], ["Br", "4j", 0.5, 0, 0.1734], ["Cl", "8n", 0.2408, 0.2736, 0]]}}, "values": {"formation_energy_eV_per_atom": -1.23, "energy_above_hull_meV_per_atom": 6, "cohesive_energy_eV_per_atom": 3.7, "band_gap_eV": 1.22, "gap_is_direct": false, "least_direct_gap_eV": 1.25, "density_g_per_cm3": 4.29, "volume_Å3_per_atom": 28.72, "magnetic_order": "none", "formation_energy_with_spin_orbit_eV_per_atom": -1.226, "band_gap_with_spin_orbit_eV": 1.21, "least_direct_gap_with_spin_orbit_eV": 1.24, "dimensions_of_bonding": 1, "is_polar": false, "nearest_neighbours_Å": {"Nb–Cl": 2.32, "Nb–Br": 2.71, "Nb–I": 2.75}, "neighbours": {"Nb": "2 Cl at 2.32 Å (173° apart), 2 Br at 2.71 Å, 2 I at 2.75 Å and 1 Nb at 3.17 Å [NbCl₂Br₂I₂ octahedron, angles 82 to 110°]", "I": "2 Nb at 2.75 Å (70° apart)", "Br": "2 Nb at 2.71 Å (98° apart)", "Cl": "1 Nb at 2.32 Å"}, "lowest_mixture_of_other_formulas": [{"formula": "NbBr2Cl2", "space_group": "Immm", "share_of_atoms": 0.5, "formation_energy_eV_per_atom": -1.349, "structure_is_from": "OQMD"}, {"formula": "NbI2Cl2", "space_group": "Immm", "share_of_atoms": 0.5, "formation_energy_eV_per_atom": -1.123, "structure_is_by_analogy": true}], "energy_above_that_mixture_meV_per_atom": 6}, "notes_on_the_results": {"notes": ["Through its 2 I, 2 Br and 2 Cl, Nb shares edges with 2 Nb.", "The strongest bonds, judged by their lengths, form chains, and the shortest contact between those is Cl–Cl at 3.49 Å.", "No lower state came from starting with parallel or opposed spins.", "The band gap is indirect, from a point near k = (0, 0.2, 0.6) to Γ. The least direct gap lies at Γ. Here k is in the reciprocal axes of the conventional cell."]}, "run_times": {"relaxation_and_ground_state": ["The learned potential PET-MAD, first guess at the structure, which DFT may not use (10 atoms): 10 s on 4 vCPUs (AMD EPYC).", "r²SCAN+rVV10 single point, 4 runs (10 atoms): from 8 s (3×3×3 k-mesh, light settings) to 19 s (32 k-points, spin-polarised) on 4 vCPUs (Intel Xeon), summing to 52 s.", "r²SCAN+rVV10 relaxation (10 atoms, 32 k-points, 8 steps): 28 s on 4 vCPUs (Intel Xeon).", "r²SCAN+rVV10 relaxation (10 atoms, 5×5×5 k-mesh, 2 steps): 6 s on 16 vCPUs (Intel Xeon).", "r²SCAN+rVV10 single point with band energies (10 atoms, 45 k-points, bands at 55 k-points): 8 s on 16 vCPUs (Intel Xeon).", "r²SCAN+rVV10 single point with band energies (10 atoms, 45 k-points, bands at 21 k-points): 14 s on 4 vCPUs (Intel Xeon).", "r²SCAN+rVV10+SOC single point with band energies (10 atoms, 3×3×3 k-mesh, bands at 12 k-points): 12 s on 16 vCPUs (Intel Xeon).", "Together these used 14 vCPU-minutes."]}}